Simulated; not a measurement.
{"formula": "Mg3MnSe4", "space_group": "P-43m", "property": "orbital make-up of the electronic states", "method": {"name": "r²SCAN+rVV10, with Löwdin's projections of the states", "program": "our DFT code", "known_error": "In our tests on 61 crystals, our DFT code and VASP agreed within 0.05 eV on a centre and 1 point on a share nine times in ten, but another choice of orbitals often changes a share by 10 to 60% of itself, and typically moves a centre by 0.1 eV, or by 0.3 for an early metal's d and 0.7 for a metal's p."}, "notes": ["Our DFT code projects the states on free atoms' orbitals, made orthogonal by Löwdin's method, and our own script averages over energy, so counts and shares are approximate.", "A shell's centre is the mean energy of the middle 80% of its filled states, over all its element's atoms, and its marks are the means around their 10% and 90% points. Its count includes its share of the bonds, so a formally empty shell has one too.", "Energies are from the valence-band top, and states are counted down to −12 eV, or −17 for Se 4p. A shell may have gaps between its marks, so its centre is a mean and needn't be a level. Weight in a distant band can pull a mark far out, and the centre too.", "The shares of the highest filled and the lowest empty state are means over any states that are degenerate with them. Those within 0.3 eV can differ, since a flatter band nearby can outweigh that state.", "These states are calculated without spin–orbit coupling, which would split Se 4p.", "The remaining notes are on the crystal's structure and ground state.", "Without a U, the gap in r²SCAN+rVV10 of a compound with moments on an open d shell can be several times too narrow.", "r²SCAN+rVV10 can choose the wrong magnetic order, or give one to a crystal that really has none."], "caution": "Some of these results are doubtful; see the notes after them.", "structure": {"cell": {"a": 5.908}, "sites": [["Mg", "3c", 0, 0.5, 0.5], ["Mn", "1a", 0, 0, 0], ["Se", "4e", 0.2482, 0.2482, 0.2482]], "relaxed_in": "r²SCAN+rVV10", "starting_structure": "a calculated one, made by putting other elements into a structure from the Materials Project or the Crystallography Open Database and relaxing it with the learned potential PET-OMat"}, "values": {"filled_shells": {"Mn 3d": {"electrons_per_atom": 5.3, "centre_eV": -2.31, "lower_mark_eV": -3.4, "upper_mark_eV": -0.5}, "Se 4p": {"electrons_per_atom": 5.3, "centre_eV": -2.04, "lower_mark_eV": -3.5, "upper_mark_eV": -0.7}}, "shares_within_0.3_eV_of_the_valence_band_top_percent": {"Se 4p": 71, "Mn 3d": 25, "the rest": 4}, "shares_within_0.3_eV_of_the_conduction_band_bottom_percent": {"Mn 3d": 51, "Se 4p": 4, "the rest": 46}, "shares_of_the_highest_filled_state_percent": {"Se 4p": 75, "Mn 3d": 22, "the rest": 3}, "shares_of_the_lowest_empty_state_percent": {"the rest": 99}}, "ground_state": {"method": "r²SCAN+rVV10", "program": "our DFT code", "energy_above_hull_meV_per_atom": 33, "magnetic_order": "antiferromagnetic"}, "notes_on_the_results": {"notes": ["The rest of the states lies in shells that aren't named, such as most elements' outer s, or in no orbital, as between the atoms. At the conduction-band bottom it is so large that the named shells are a poor description. Most metals' empty p shells aren't projected on, so their neighbours' counts and shares take in part of that weight."]}, "run_times": {"this_property": ["Our DFT code, r²SCAN+rVV10 single point with density of states (16 atoms, 45 k-points, 490-point k-mesh for the density of states, spin-polarised): 41 s on 16 vCPUs (AMD EPYC)."]}}